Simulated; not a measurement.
{"property": "adsorption energy", "adsorbate": "SiCl4", "adsorbate_name": "silicon tetrachloride", "adsorbate_formula": "Cl4Si", "surface": "bare RuAl(110)", "series": ["Adsorption of the chlorosilanes on bare RuAl(110), changing the number of Cl", "Adsorption of the methylchlorosilanes on bare RuAl(110), changing the number of Cl", "Adsorption of the compounds SiX4 on bare RuAl(110), changing the ligands", "Adsorption of the compounds MCl4 on bare RuAl(110), changing the central atom M", "Adsorption of SiCl4 on bare silicides and aluminides, changing the compound"], "definition": "The energy of the slab with one adsorbate, less those of the relaxed clean slab and the free adsorbate, so that a negative one means binding. It has no zero-point, thermal or spin–orbit term.", "method": "Plane-wave PAW DFT, with a dipole correction and Gaussian smearing of 0.2 eV, extrapolated to none. r²SCAN+rVV10 relaxed the slabs at a cutoff of 570 eV with a shifted 2×2 mesh, and their energies are single points with a Γ-centred 3×3 mesh. rev-vdW-DF2 and vdW-DF2 each relaxed the lowest structure and its references again, with no search of its own (so a looser form may be lower in it) and with the slab scaled to its own lattice, at 510 eV (570 for vdW-DF2). The free adsorbate is in a box, at Γ with 0.01 eV of smearing. The DFT code's cutoffs are the middle of a smooth edge, and its single points have its search for lower electronic states. The slab's runs have no spin, though r²SCAN+rVV10 would lower the clean one's free energy at this smearing by 0.04 eV by making it magnetic, which is probably an artefact.", "slab": "The slab was cut from the bulk crystal, with 4 atomic layers. The lowest 2 are held at the bulk's places. Its cell has 32 Ru and 32 Al, and one adsorbate on one side, which is 1.00 per nm².", "search": "The learned potential PET-MAD with D3 and another learned potential proposed poses from 208 starts and 48 further moves. DFT took a few steps in 12 trials, and went on to relax 6. The search was for the whole molecule, and didn't look for its reactions, whose products may lie much lower. Starts were put in contact, so a barrier may lie between the gas and a structure here.", "known_errors": "Against 16 measured energies of NH₃ and small organic molecules on Cu, Ag, Au and Pt, r²SCAN+rVV10 failed our check. It missed them by 0.22 eV on average (31% of their mean), always binding too strongly, and changes between like cases by 0.22 eV (42%). The other methods' errors in the energies were 11% in rev-vdW-DF2, 34% in vdW-DF2 and 55% in RPBE (4 cases). None of those adsorbates had Cl or Si. Against the RPA on its own structures, on Cu, Ru, Mo and TiN, r²SCAN+rVV10 bound molecules more strongly by 0.42 eV on average (44%, in 38 cases), and atoms and radicals by 0.45 eV (12%, in 17). rev-vdW-DF2 did so by 21% and 13%. In 70 random cases, two searches that were at least as thorough as this one differed by over 0.05 eV in five (by up to 1.2 eV, or about 50%), and in a sixth only one of them found a minimum with the molecule whole. So a lower structure is missed in a few per cent or more. In 25 cases, 1.3 to 2 times the area moved the energy by 0.02 eV on average (1%), and 0.19 at most. On ten metallic faces two more held layers moved CO's and O's energies by 0.06 eV on average (2%), and by 0.13 at most.", "adsorption_energy_eV": {"r²SCAN+rVV10": -0.87, "rev-vdW-DF2": -0.74, "vdW-DF2": -0.45}, "agreement": "The 3 functionals agree on the sign. They span 0.42 eV, or 48% of r²SCAN+rVV10's value.", "lower_product_from_another_start": {"about": "So in r²SCAN+rVV10 the whole adsorbate is at best metastable. The barrier to this wasn't calculated and may be high, and other products may lie lower.", "binding": "It is split into Cl2Si (bonded to the surface's Ru) and 2 × Cl (bonded to the surface's Al and Ru). Within the adsorbate 2 Si–Cl bonds opened.", "energy_from_the_same_zero_eV": {"r²SCAN+rVV10": -3.3, "rev-vdW-DF2": -3.05, "vdW-DF2": -1.94}}, "log10_of_the_desorption_rate_per_s": {"about": "Only an estimate, which takes the binding energy for the barrier. Its prefactor of 1e16 per second is assumed, and could be off by two or three powers of ten. Each 0.1 eV of error in the energy is about another, and r²SCAN+rVV10 mostly binds too strongly, so the true rate is probably higher, and may lie outside the range. A reaction may come first.", "150 °C": {"r²SCAN+rVV10": 6, "range_over_the_functionals": [6, 11]}, "300 °C": {"r²SCAN+rVV10": 8, "range_over_the_functionals": [8, 12]}}, "in_r²SCAN+rVV10": {"geometry": {"about": "A bond here is a distance within 0.4 Å of the sum of two covalent radii, or 0.3 Å with H.", "binding": "2 of its Cl are each bonded to 1 Ru of the surface.", "bonds_to_the_surface": {"adsorbate Cl (which had bonds to 1 Si) to surface Ru": {"ang": [2.61, 2.61], "bond_index_ICOBI": [0.15, 0.15]}}, "height_of_its_lowest_Cl_over_the_outermost_Al_and_Ru_ang": 2.7, "its_most_changed_bonds_free_and_adsorbed_ang": {"Si–Cl": [[2.022, 2.048], [2.022, 2.048], [2.022, 2.014], [2.022, 2.019]]}, "largest_move_in_the_slab_but_for_H_ang": {"Ru": 0.1}, "shortest_distance_to_its_periodic_images_ang": 7.14}, "parts_of_the_energy_eV": {"straining_the_slab": 0.07, "straining_the_adsorbate": 0.02, "joining_the_two_in_those_shapes": -0.96}, "rVV10's_term_within_the_whole_eV": -0.45, "bader_charges_e": {"net_on_the_adsorbate's_atoms": -0.06, "at_its_closest_bonds_before_and_after": {"adsorbate Cl (which had bonds to 1 Si)": [-0.76, -0.77], "surface Ru": [-1.84, -1.73]}}, "dipole_of_the_free_adsorbate_debye": 0.0, "work_function_clean_and_covered_eV": [4.82, 4.12], "d_band_centre_of_the_clean_site_from_the_fermi_level_eV": {"Ru": -0.92}, "vibrations": {"about": "Harmonic and unscaled. The slab is fixed but for atoms bonded to the adsorbate (unless 6.5 or more times as heavy as their partner), so some modes are partly the slab's. The zero-point change is with all of it fixed. The adsorbed list has only modes with over 12% of their kinetic energy on the adsorbate. Modes against the surface are rough, and those under 100 cm⁻¹ aren't listed.", "free_per_cm": [614, 611, 611, 416, 218, 218, 218, 145, 145], "adsorbed_per_cm": [616, 588, 552, 393, 216, 216, 206, 162, 160, 157, 148, 143], "change_of_zero_point_energy_on_adsorption_eV": 0.01}, "structure": {"about": "In Å, from the slab's nearest atom, with z along the outward normal.", "cell_ang": [[11.907, 0.0, 0.0], [-5.954, 8.42, 0.0], [0.0, 0.0, 27.0]], "adsorbate": ["Si -1.52 0.66 3.52", "Cl -1.51 2.67 3.41", "Cl -1.52 0.05 5.45", "Cl -3.19 -0.09 2.61", "Cl 0.15 -0.09 2.61"], "nearest_atoms_of_the_slab": ["Ru 0.00 0.00 0.00", "Ru -3.04 0.00 0.00", "Al -1.52 2.09 -0.14", "Al 1.47 -2.12 -0.11", "Al -4.50 -2.12 -0.11", "Al -4.51 2.12 -0.11", "Al 1.47 2.11 -0.11", "Al -1.52 -2.10 -0.12", "Ru -6.00 0.00 -0.10", "Ru 2.97 0.00 -0.10"]}}, "as_the_other_functionals_relaxed_it": {"rev-vdW-DF2": {"lattice_longer_by_percent": 0.5, "bond_from_its_Cl_to_Ru_ang": 2.62}, "vdW-DF2": {"lattice_longer_by_percent": 2.7, "binding": "No atom of it is within bonding distance of the surface, and it has no ordinary hydrogen bond.", "distance_from_its_Cl_to_Ru_ang": 3.28}}, "orbital_levels_from_the_vacuum_eV": {"about": "An empty level within 1.2 eV of the vacuum is left out.", "r²SCAN+rVV10": {"free_adsorbate": {"highest_filled": -8.47, "lowest_empty": -1.39}}}, "runs_below": "They are those on the slab with its adsorbate, and any that ran out of memory. The references' had like inputs, and are left out with their warnings. The first steps were stopped after six on purpose, which the DFT code can call a failure.", "run_times": ["relaxations with a learned potential, and not DFT (69 atoms): 17 s on one shared H100.", "search for poses with the learned potential PET-MAD-S 1.6.0 and D3 (69 atoms): 1,322 s on 16 vCPUs (AMD EPYC).", "r²SCAN+rVV10 first steps from several poses in the DFT code, 4 runs (69 atoms): 260 to 573 s each on 8 vCPUs (AMD EPYC, Intel Xeon).", "r²SCAN+rVV10 relaxation, 4 runs (69 atoms): 69 to 261 s each on 8 vCPUs (AMD EPYC).", "r²SCAN+rVV10 forces at displaced structures, for vibrations, in the DFT code (69 atoms): 2,246 s on 8 vCPUs (AMD EPYC).", "r²SCAN+rVV10 single point, 2 runs (69 atoms): 436 to 619 s each on 8 vCPUs (AMD EPYC).", "rev-vdW-DF2 relaxation, 2 runs (69 atoms): 74 to 140 s each on 8 vCPUs (AMD EPYC).", "rev-vdW-DF2 single point, 2 runs (69 atoms): 69 to 71 s each on 8 vCPUs (AMD EPYC).", "vdW-DF2 relaxation, 2 runs (69 atoms): 243 to 317 s each on 8 vCPUs (AMD EPYC).", "vdW-DF2 single point, 2 runs (69 atoms): 98 to 109 s each on 8 vCPUs (AMD EPYC)."]}